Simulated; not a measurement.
{"formula": "Sc6FeIn2", "space_group": "P-62m", "property": "magnetic ordering temperature, exchange couplings and magnons", "method": {"name": "r²SCAN linear response, with a classical Monte Carlo", "program": "The DFT code and UppASD 6.0.2"}, "notes": ["The spins are turned slightly, with all the electrons free to relax, and the energy is mapped on E = −Σ J e·e over pairs of unit vectors, so a positive J favours parallel spins.", "The Curie–Weiss temperature is much rougher than an ordering temperature, and can have the wrong sign where couplings compete.", "A coupling's neighbours are the number of such pairs that an atom of its first site has, on average.", "An element's sites are numbered as they come in the structure.", "The remaining notes are on the crystal's structure and ground state.", "r²SCAN puts the magnetic metals Cr, Fe and Co too low in energy beside many of their compounds, so one that has been made can seem unstable, most of all where that element is among its competing phases.", "r²SCAN can give a metal moments that are too large, or that the real one lacks, and can choose the wrong order."], "caution": "Some of these results are doubtful; see the notes after them.", "structure": {"cell": {"a": 8.062, "c": 3.591}, "sites": [["Sc", "3f", 0.3904, 0, 0], ["Sc", "3g", 0.7616, 0, 0.5], ["Fe", "1a", 0, 0, 0], ["In", "2d", "1/3", "2/3", 0.5]], "relaxed_in": "r²SCAN", "starting_structure": "a calculated one from the Alexandria database"}, "values": {"curie_temperature_K": 448, "mean_field_temperature_K": 663, "curie_weiss_temperature_K": 663, "model_keeps_the_order": true, "magnon_bandwidth_meV": 247, "mean_spins_by_hirshfeld_partitioning_μB": {"Fe": 2.09}, "chief_couplings": [{"pair": "Fe–Fe", "distance_Å": 3.59, "neighbours": 2, "J_meV": 51.2}, {"pair": "Fe–Fe", "distance_Å": 7.18, "neighbours": 2, "J_meV": 10.8}, {"pair": "Fe–Fe", "distance_Å": 8.06, "neighbours": 6, "J_meV": 2.7}, {"pair": "Fe–Fe", "distance_Å": 8.83, "neighbours": 12, "J_meV": 1.4}]}, "ground_state": {"method": "r²SCAN", "program": "dft", "energy_above_hull_meV_per_atom": 60, "magnetic_order": "ferrimagnetic"}, "notes_on_the_results": {"notes": ["In this calculation it is a metal. The moments on Sc1 (0.49 μB) and Sc2 (0.54 μB) count as induced, and not as spins. Induced moments are by Hirshfeld's partitioning. The spins of Fe are given the atoms' own moments, by Hirshfeld's partitioning, since the DFT code's figure for the moment that turns with each is much smaller, or of the other sign. The magnons depend on that choice, and are rough.", "All of one atom's couplings add up to: Fe +171 meV. The model fades them out between 12 and 24 Å, and each sum is of the faded ones, though the chief couplings are given whole.", "In the model this order is stable against every small turn, so no spiral, canting or other order lies lower.", "The magnons are from linear spin-wave theory without anisotropy, and the stiffness D of ħω = Dq² is 1910 meV Å², the geometric mean of three principal values that run from 1400 to 3400. That is an exchange stiffness A of 4.2 pJ/m. The stiffness is for the crystal's own net moment, which is 0.53 times the sum of the model's spins. But the long waves depend too much on distant couplings for that to be given as a value. The higher magnons would be broadened by the electrons' spin flips.", "The response is on a k-mesh of 504 points, with a smearing of 0.1 eV.", "A metal's distant couplings converge slowly. In our test on 142 metals of up to 16 atoms, by the force theorem, a k-mesh 1.5 times as fine, with the couplings faded out by 36 Å, changed the mean-field temperature by a median 1%. It changed those stiffnesses and magnon speeds that we would give as values by a median 3%, and one in ten by over 14%, and it reversed the order's stability against small turns in 9 of the metals."]}, "run_times": {"this_property": ["r²SCAN single point (9 atoms, 128 k-points, spin-polarised, light settings): 22 s on 4 vCPUs (AMD EPYC).", "r²SCAN single point with exchange couplings (9 atoms, 504 k-points, spin-polarised): 7.9 min on 16 vCPUs (Intel Xeon).", "UppASD, classical Heisenberg Monte Carlo temperature scan with the model's ground state and spin waves (1 spin and 147 couplings per cell, supercells of some thousands of spins): 3.8 min on 2 vCPUs (AMD EPYC).", "Together these used 2.3 vCPU-hours."]}}